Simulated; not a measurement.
{"material": "Ti in Cu", "family": "solutes and stacking faults in copper", "design": {"metal": "Cu", "solute": "Ti"}, "subject": "A solute's effect on the intrinsic stacking fault of an fcc metal", "method": "The DFT code: r²SCAN with PAW at 420 eV and Gaussian smearing of 0.2 eV, extrapolated to none. Periodic stacks of six close-packed layers of four atoms, with and without an intrinsic fault, have their atoms relaxed in a fixed cell, on a mesh of 15×15×5 k-points, or 17×17×6 in Cu. A solute's volume comes from the stress in a cube of 108 atoms, which the learned potential PET-OMat relaxes first. It has 6×6×6 k-points, or 3×3×3 where a solute off centre leaves too little symmetry, which moved three solutes' volumes by 0.3 to 0.8 Å³. Solutes from Ti to Co, Nb to Ru and Ta to Os are given a starting spin. If PET-OMat finds that a rattle lowers any stack with the solute, all four start from its rattled minima. Those stacks, and the ones with spin in Ag or Au, have 11×11×4 k-points, or 13×13×5 in Cu. Those with Fe or Co have 9×9×3, which moved their unrelaxed slopes by under 0.2 mJ/m². They are also relaxed from four random fillings of that atom's d shell, and the lowest state counts.", "check_against_measurements": {"summary": "Six pure metals' faults were compared with the medians of electron microscopy's values (among them Cockayne 1971, Stobbs 1971, Jenkins 1972, Carter 1977, Mills 1989 and Balk 2001), and the ratio between two of them was about 30% off. Five solutes' slopes were 1.6 mJ/m² off for each at.%, against 2.7 for predicting no change: Sn in Ag (Ruff 1967), and in Cu, where ours were all steeper, Al (Carter 1977 and others), Mn (Phil. Mag. A 56, 161, 1987), Zn (Howie 1961) and Ge (J. Phys. Soc. Japan 18 Suppl. II, 118, 1963), the last two being single alloys of 8 to 10 at.% that we set against other studies' pure Cu. A sixth, Mg in Al (Kritzinger 1967), whose measured change is within its own error, was missed by 36. Those slopes took the pure metal as the zero. After tests in thicker stacks the third layer replaced it, and the same five are then 0.95 mJ/m² off, which is no fresh test. Differences between solutes were tested only within Cu, while nothing checks a solute in Au or the added volume.", "properties": {"slope of the stacking-fault energy": {"bar": "missed, with an error of 1.6 mJ/m² on five solutes in Cu and Ag, which is just at the bar and beats the 2.7 of predicting no change, though counting an imprecise measurement in Al would make both about 15, and the slope's zero has since been changed", "least_change_taken_as_resolved": "2.4 mJ/m² per at.%"}}}, "limits": "All is at 0 K. The solute takes the place of a metal atom and lies at random, so it doesn't gather at the fault, and whether it would dissolve or precipitate isn't tested. Each solute has six images of itself two bond lengths away in its layer, with their spins parallel. The third layer is the slope's zero, which leaves out whatever the solute does from afar, as by swelling the lattice. For six solutes in Cu, five of them picked since their third layer lay far from the pure metal's value, stacks of twelve layers gave slopes within 1.0 mJ/m² of these with their own farthest layer as the zero, and within 2.6 with the pure metal as the zero. All four slopes that were checked in Cu were 0.4 to 1.2 mJ/m² too negative, so the sign of a slope smaller than that is unsure. Lower states are sought only in the stacks with Fe or Co, from four other starts, which may miss one. Any other cell with spin starts from one state.", "values": [{"property": "volume that one dissolved atom adds", "value": 5.157, "unit": "Å³"}, {"property": "stacking-fault energy of the pure metal", "value": 51.074, "unit": "mJ/m²"}, {"property": "slope of the stacking-fault energy", "value": 0.781, "unit": "mJ/m² per at.%"}], "report": "Cu is fcc here, with a = 3.577 Å and a bulk modulus of 163 GPa.\nIn the grain, Ti (in place of one Cu, 12 neighbours at 2.57 Å and the next at 3.57) changes the volume by +5.16 Å³, or +45% of one Cu atom's. The learned potential PET-OMat relaxed that cell, and r²SCAN relaxed it further.\nAt 0 K, the intrinsic stacking fault of pure Cu costs 51.1 mJ/m². With Ti as a quarter of the first, second or third layer from the fault, it costs 33.2, 19.4 or 21.4. In so thin a stack the solute's images can shift all three alike, so the third is taken as the zero. A random solution has the first two's differences from it on both sides of the fault, so each at.% changes the fault's energy by +0.78 mJ/m².\nTi started with a spin, and keeps 0.2 µB with no fault, and 0.2, 0.0 and 0.0 µB with one.", "cells": [{"cell": "clean grain", "dft_version": "0.2.0", "k_mesh": [6, 6, 6], "energy_eV": -716173.368090774, "stress_GPa": [[-0.0239, 0.0, -0.0], [0.0, -0.0239, -0.0], [-0.0, -0.0, -0.0239]], "total_site_moment_bohr_magnetons": 0.0, "start_made_by": "the ideal lattice", "start_angstrom": {"symbols": ["Cu", "Cu", "Cu", "Cu", "Cu", "Cu", "Cu", "Cu", "Cu", "Cu", "Cu", "Cu", "Cu", "Cu", "Cu", "Cu", "Cu", "Cu", "Cu", "Cu", "Cu", "Cu", "Cu", "Cu", "Cu", "Cu", "Cu", "Cu", "Cu", "Cu", "Cu", "Cu", "Cu", "Cu", "Cu", "Cu", "Cu", "Cu", "Cu", "Cu", "Cu", "Cu", "Cu", "Cu", "Cu", "Cu", "Cu", "Cu", "Cu", "Cu", "Cu", "Cu", "Cu", "Cu", "Cu", "Cu", "Cu", "Cu", "Cu", "Cu", "Cu", "Cu", "Cu", "Cu", "Cu", "Cu", "Cu", "Cu", "Cu", "Cu", "Cu", "Cu", "Cu", "Cu", "Cu", "Cu", "Cu", "Cu", "Cu", "Cu", "Cu", "Cu", "Cu", "Cu", "Cu", "Cu", "Cu", "Cu", "Cu", "Cu", "Cu", "Cu", "Cu", "Cu", "Cu", "Cu", "Cu", "Cu", "Cu", "Cu", "Cu", "Cu", "Cu", "Cu", "Cu", "Cu", "Cu", "Cu"], "cell": [[10.7304, 0.0, 0.0], [0.0, 10.7304, 0.0], [0.0, 0.0, 10.7304]], "positions": [[0.0, 0.0, 0.0], [0.0, 1.7884, 1.7884], [1.7884, 0.0, 1.7884], [1.7884, 1.7884, 0.0], [0.0, 0.0, 3.5768], [0.0, 1.7884, 5.3652], [1.7884, 0.0, 5.3652], [1.7884, 1.7884, 3.5768], [0.0, 0.0, 7.1536], [0.0, 1.7884, 8.942], [1.7884, 0.0, 8.942], [1.7884, 1.7884, 7.1536], [0.0, 3.5768, 0.0], [0.0, 5.3652, 1.7884], [1.7884, 3.5768, 1.7884], [1.7884, 5.3652, 0.0], [0.0, 3.5768, 3.5768], [0.0, 5.3652, 5.3652], [1.7884, 3.5768, 5.3652], [1.7884, 5.3652, 3.5768], [0.0, 3.5768, 7.1536], [0.0, 5.3652, 8.942], [1.7884, 3.5768, 8.942], [1.7884, 5.3652, 7.1536], [0.0, 7.1536, 0.0], [0.0, 8.942, 1.7884], [1.7884, 7.1536, 1.7884], [1.7884, 8.942, 0.0], [0.0, 7.1536, 3.5768], [0.0, 8.942, 5.3652], [1.7884, 7.1536, 5.3652], [1.7884, 8.942, 3.5768], [0.0, 7.1536, 7.1536], [0.0, 8.942, 8.942], [1.7884, 7.1536, 8.942], [1.7884, 8.942, 7.1536], [3.5768, 0.0, 0.0], [3.5768, 1.7884, 1.7884], [5.3652, 0.0, 1.7884], [5.3652, 1.7884, 0.0], [3.5768, 0.0, 3.5768], [3.5768, 1.7884, 5.3652], [5.3652, 0.0, 5.3652], [5.3652, 1.7884, 3.5768], [3.5768, 0.0, 7.1536], [3.5768, 1.7884, 8.942], [5.3652, 0.0, 8.942], [5.3652, 1.7884, 7.1536], [3.5768, 3.5768, 0.0], [3.5768, 5.3652, 1.7884], [5.3652, 3.5768, 1.7884], [5.3652, 5.3652, 0.0], [3.5768, 3.5768, 3.5768], [3.5768, 5.3652, 5.3652], [5.3652, 3.5768, 5.3652], [5.3652, 5.3652, 3.5768], [3.5768, 3.5768, 7.1536], [3.5768, 5.3652, 8.942], [5.3652, 3.5768, 8.942], [5.3652, 5.3652, 7.1536], [3.5768, 7.1536, 0.0], [3.5768, 8.942, 1.7884], [5.3652, 7.1536, 1.7884], [5.3652, 8.942, 0.0], [3.5768, 7.1536, 3.5768], [3.5768, 8.942, 5.3652], [5.3652, 7.1536, 5.3652], [5.3652, 8.942, 3.5768], [3.5768, 7.1536, 7.1536], [3.5768, 8.942, 8.942], [5.3652, 7.1536, 8.942], [5.3652, 8.942, 7.1536], [7.1536, 0.0, 0.0], [7.1536, 1.7884, 1.7884], [8.942, 0.0, 1.7884], [8.942, 1.7884, 0.0], [7.1536, 0.0, 3.5768], [7.1536, 1.7884, 5.3652], [8.942, 0.0, 5.3652], [8.942, 1.7884, 3.5768], [7.1536, 0.0, 7.1536], [7.1536, 1.7884, 8.942], [8.942, 0.0, 8.942], [8.942, 1.7884, 7.1536], [7.1536, 3.5768, 0.0], [7.1536, 5.3652, 1.7884], [8.942, 3.5768, 1.7884], [8.942, 5.3652, 0.0], [7.1536, 3.5768, 3.5768], [7.1536, 5.3652, 5.3652], [8.942, 3.5768, 5.3652], [8.942, 5.3652, 3.5768], [7.1536, 3.5768, 7.1536], [7.1536, 5.3652, 8.942], [8.942, 3.5768, 8.942], [8.942, 5.3652, 7.1536], [7.1536, 7.1536, 0.0], [7.1536, 8.942, 1.7884], [8.942, 7.1536, 1.7884], [8.942, 8.942, 0.0], [7.1536, 7.1536, 3.5768], [7.1536, 8.942, 5.3652], [8.942, 7.1536, 5.3652], [8.942, 8.942, 3.5768], [7.1536, 7.1536, 7.1536], [7.1536, 8.942, 8.942], [8.942, 7.1536, 8.942], [8.942, 8.942, 7.1536]]}, "relaxed_by_dft_angstrom": {"symbols": ["Cu", "Cu", "Cu", "Cu", "Cu", "Cu", "Cu", "Cu", "Cu", "Cu", "Cu", "Cu", "Cu", "Cu", "Cu", "Cu", "Cu", "Cu", "Cu", "Cu", "Cu", "Cu", "Cu", "Cu", "Cu", "Cu", "Cu", "Cu", "Cu", "Cu", "Cu", "Cu", "Cu", "Cu", "Cu", "Cu", "Cu", "Cu", "Cu", "Cu", "Cu", "Cu", "Cu", "Cu", "Cu", "Cu", "Cu", "Cu", "Cu", "Cu", "Cu", "Cu", "Cu", "Cu", "Cu", "Cu", "Cu", "Cu", "Cu", "Cu", "Cu", "Cu", "Cu", "Cu", "Cu", "Cu", "Cu", "Cu", "Cu", "Cu", "Cu", "Cu", "Cu", "Cu", "Cu", "Cu", "Cu", "Cu", "Cu", "Cu", "Cu", "Cu", "Cu", "Cu", "Cu", "Cu", "Cu", "Cu", "Cu", "Cu", "Cu", "Cu", "Cu", "Cu", "Cu", "Cu", "Cu", "Cu", "Cu", "Cu", "Cu", "Cu", "Cu", "Cu", "Cu", "Cu", "Cu", "Cu"], "cell": [[10.7304, 0.0, 0.0], [0.0, 10.7304, 0.0], [0.0, 0.0, 10.7304]], "positions": [[-0.0, -0.0, -0.0], [-0.0, 1.7884, 1.7884], [1.7884, -0.0, 1.7884], [1.7884, 1.7884, -0.0], [-0.0, -0.0, 3.5768], [-0.0, 1.7884, 5.3652], [1.7884, -0.0, 5.3652], [1.7884, 1.7884, 3.5768], [-0.0, -0.0, 7.1536], [-0.0, 1.7884, 8.942], [1.7884, -0.0, 8.942], [1.7884, 1.7884, 7.1536], [-0.0, 3.5768, -0.0], [-0.0, 5.3652, 1.7884], [1.7884, 3.5768, 1.7884], [1.7884, 5.3652, -0.0], [-0.0, 3.5768, 3.5768], [-0.0, 5.3652, 5.3652], [1.7884, 3.5768, 5.3652], [1.7884, 5.3652, 3.5768], [-0.0, 3.5768, 7.1536], [-0.0, 5.3652, 8.942], [1.7884, 3.5768, 8.942], [1.7884, 5.3652, 7.1536], [-0.0, 7.1536, -0.0], [-0.0, 8.942, 1.7884], [1.7884, 7.1536, 1.7884], [1.7884, 8.942, -0.0], [-0.0, 7.1536, 3.5768], [-0.0, 8.942, 5.3652], [1.7884, 7.1536, 5.3652], [1.7884, 8.942, 3.5768], [-0.0, 7.1536, 7.1536], [-0.0, 8.942, 8.942], [1.7884, 7.1536, 8.942], [1.7884, 8.942, 7.1536], [3.5768, -0.0, -0.0], [3.5768, 1.7884, 1.7884], [5.3652, -0.0, 1.7884], [5.3652, 1.7884, -0.0], [3.5768, -0.0, 3.5768], [3.5768, 1.7884, 5.3652], [5.3652, -0.0, 5.3652], [5.3652, 1.7884, 3.5768], [3.5768, -0.0, 7.1536], [3.5768, 1.7884, 8.942], [5.3652, -0.0, 8.942], [5.3652, 1.7884, 7.1536], [3.5768, 3.5768, -0.0], [3.5768, 5.3652, 1.7884], [5.3652, 3.5768, 1.7884], [5.3652, 5.3652, -0.0], [3.5768, 3.5768, 3.5768], [3.5768, 5.3652, 5.3652], [5.3652, 3.5768, 5.3652], [5.3652, 5.3652, 3.5768], [3.5768, 3.5768, 7.1536], [3.5768, 5.3652, 8.942], [5.3652, 3.5768, 8.942], [5.3652, 5.3652, 7.1536], [3.5768, 7.1536, -0.0], [3.5768, 8.942, 1.7884], [5.3652, 7.1536, 1.7884], [5.3652, 8.942, -0.0], [3.5768, 7.1536, 3.5768], [3.5768, 8.942, 5.3652], [5.3652, 7.1536, 5.3652], [5.3652, 8.942, 3.5768], [3.5768, 7.1536, 7.1536], [3.5768, 8.942, 8.942], [5.3652, 7.1536, 8.942], [5.3652, 8.942, 7.1536], [7.1536, -0.0, -0.0], [7.1536, 1.7884, 1.7884], [8.942, -0.0, 1.7884], [8.942, 1.7884, -0.0], [7.1536, -0.0, 3.5768], [7.1536, 1.7884, 5.3652], [8.942, -0.0, 5.3652], [8.942, 1.7884, 3.5768], [7.1536, -0.0, 7.1536], [7.1536, 1.7884, 8.942], [8.942, -0.0, 8.942], [8.942, 1.7884, 7.1536], [7.1536, 3.5768, -0.0], [7.1536, 5.3652, 1.7884], [8.942, 3.5768, 1.7884], [8.942, 5.3652, -0.0], [7.1536, 3.5768, 3.5768], [7.1536, 5.3652, 5.3652], [8.942, 3.5768, 5.3652], [8.942, 5.3652, 3.5768], [7.1536, 3.5768, 7.1536], [7.1536, 5.3652, 8.942], [8.942, 3.5768, 8.942], [8.942, 5.3652, 7.1536], [7.1536, 7.1536, -0.0], [7.1536, 8.942, 1.7884], [8.942, 7.1536, 1.7884], [8.942, 8.942, -0.0], [7.1536, 7.1536, 3.5768], [7.1536, 8.942, 5.3652], [8.942, 7.1536, 5.3652], [8.942, 8.942, 3.5768], [7.1536, 7.1536, 7.1536], [7.1536, 8.942, 8.942], [8.942, 7.1536, 8.942], [8.942, 8.942, 7.1536]]}}, {"cell": "grain with one Ti", "site": "in place of one Cu, 12 neighbours at 2.57 Å and the next at 3.57", "energy_from_the_grain_eV": 0.0, "dft_version": "0.2.0", "k_mesh": [6, 6, 6], "energy_eV": -712046.3614781703, "stress_GPa": [[-0.7051, -0.0, -0.0], [-0.0, -0.7051, 0.0], [-0.0, 0.0, -0.7051]], "total_site_moment_bohr_magnetons": 0.0, "start_made_by": "relaxation in the learned potential PET-OMat", "start_angstrom": {"symbols": ["Ti", "Cu", "Cu", "Cu", "Cu", "Cu", "Cu", "Cu", "Cu", "Cu", "Cu", "Cu", "Cu", "Cu", "Cu", "Cu", "Cu", "Cu", "Cu", "Cu", "Cu", "Cu", "Cu", "Cu", "Cu", "Cu", "Cu", "Cu", "Cu", "Cu", "Cu", "Cu", "Cu", "Cu", "Cu", "Cu", "Cu", "Cu", "Cu", "Cu", "Cu", "Cu", "Cu", "Cu", "Cu", "Cu", "Cu", "Cu", "Cu", "Cu", "Cu", "Cu", "Cu", "Cu", "Cu", "Cu", "Cu", "Cu", "Cu", "Cu", "Cu", "Cu", "Cu", "Cu", "Cu", "Cu", "Cu", "Cu", "Cu", "Cu", "Cu", "Cu", "Cu", "Cu", "Cu", "Cu", "Cu", "Cu", "Cu", "Cu", "Cu", "Cu", "Cu", "Cu", "Cu", "Cu", "Cu", "Cu", "Cu", "Cu", "Cu", "Cu", "Cu", "Cu", "Cu", "Cu", "Cu", "Cu", "Cu", "Cu", "Cu", "Cu", "Cu", "Cu", "Cu", "Cu", "Cu", "Cu"], "cell": [[10.7304, 0.0, 0.0], [0.0, 10.7304, 0.0], [0.0, 0.0, 10.7304]], "positions": [[0.001142, 0.002503, 0.005775], [0.001142, 1.814591, 1.817863], [1.813229, 0.002503, 1.817863], [1.813229, 1.814591, 0.005775], [0.001142, 0.002503, 3.579938], [0.001142, 1.790636, 5.370975], [1.789274, 0.002503, 5.370975], [1.795103, 1.796465, 3.589926], [0.001142, 0.002503, 7.162012], [0.001142, 1.814591, 8.924087], [1.813229, 0.002503, 8.924087], [1.795103, 1.796465, 7.152024], [0.001142, 3.576666, 0.005775], [0.001142, 5.367703, 1.793908], [1.795103, 3.586654, 1.799737], [1.789274, 5.367703, 0.005775], [0.001142, 3.593661, 3.596933], [0.001142, 5.367703, 5.370975], [1.79264, 3.581926, 5.370975], [1.79264, 5.367703, 3.585198], [0.001142, 3.593661, 7.145018], [0.001142, 5.367703, 8.948042], [1.795103, 3.586654, 8.942213], [1.79264, 5.367703, 7.156752], [0.001142, 7.15874, 0.005775], [0.001142, 8.920815, 1.817863], [1.795103, 7.148752, 1.799737], [1.813229, 8.920815, 0.005775], [0.001142, 7.141746, 3.596933], [0.001142, 8.94477, 5.370975], [1.79264, 7.15348, 5.370975], [1.795103, 8.938941, 3.589926], [0.001142, 7.141746, 7.145018], [0.001142, 8.920815, 8.924087], [1.795103, 7.148752, 8.942213], [1.795103, 8.938941, 7.152024], [3.575304, 0.002503, 0.005775], [3.585293, 1.796465, 1.799737], [5.366342, 0.002503, 1.793908], [5.366342, 1.790636, 0.005775], [3.592299, 0.002503, 3.596933], [3.580565, 1.794002, 5.370975], [5.366342, 0.002503, 5.370975], [5.366342, 1.794002, 3.585198], [3.592299, 0.002503, 7.145018], [3.585293, 1.796465, 8.942213], [5.366342, 0.002503, 8.948042], [5.366342, 1.794002, 7.156752], [3.592299, 3.593661, 0.005775], [3.580565, 5.367703, 1.797274], [5.366342, 3.581926, 1.797274], [5.366342, 5.367703, 0.005775], [3.581093, 3.582454, 3.585726], [3.580283, 5.367703, 5.370975], [5.366342, 3.581645, 5.370975], [5.366342, 5.367703, 3.584917], [3.581093, 3.582454, 7.156224], [3.580565, 5.367703, 8.944677], [5.366342, 3.581926, 8.944677], [5.366342, 5.367703, 7.157034], [3.592299, 7.141746, 0.005775], [3.585293, 8.938941, 1.799737], [5.366342, 7.15348, 1.797274], [5.366342, 8.94477, 0.005775], [3.581093, 7.152952, 3.585726], [3.580565, 8.941405, 5.370975], [5.366342, 7.153762, 5.370975], [5.366342, 8.941405, 3.585198], [3.581093, 7.152952, 7.156224], [3.585293, 8.938941, 8.942213], [5.366342, 7.15348, 8.944677], [5.366342, 8.941405, 7.156752], [7.157379, 0.002503, 0.005775], [7.14739, 1.796465, 1.799737], [8.919454, 0.002503, 1.817863], [8.919454, 1.814591, 0.005775], [7.140384, 0.002503, 3.596933], [7.152118, 1.794002, 5.370975], [8.943409, 0.002503, 5.370975], [8.93758, 1.796465, 3.589926], [7.140384, 0.002503, 7.145018], [7.14739, 1.796465, 8.942213], [8.919454, 0.002503, 8.924087], [8.93758, 1.796465, 7.152024], [7.140384, 3.593661, 0.005775], [7.152118, 5.367703, 1.797274], [8.93758, 3.586654, 1.799737], [8.943409, 5.367703, 0.005775], [7.15159, 3.582454, 3.585726], [7.1524, 5.367703, 5.370975], [8.940043, 3.581926, 5.370975], [8.940043, 5.367703, 3.585198], [7.15159, 3.582454, 7.156224], [7.152118, 5.367703, 8.944677], [8.93758, 3.586654, 8.942213], [8.940043, 5.367703, 7.156752], [7.140384, 7.141746, 0.005775], [7.14739, 8.938941, 1.799737], [8.93758, 7.148752, 1.799737], [8.919454, 8.920815, 0.005775], [7.15159, 7.152952, 3.585726], [7.152118, 8.941405, 5.370975], [8.940043, 7.15348, 5.370975], [8.93758, 8.938941, 3.589926], [7.15159, 7.152952, 7.156224], [7.14739, 8.938941, 8.942213], [8.93758, 7.148752, 8.942213], [8.93758, 8.938941, 7.152024]]}, "relaxed_by_dft_angstrom": {"symbols": ["Ti", "Cu", "Cu", "Cu", "Cu", "Cu", "Cu", "Cu", "Cu", "Cu", "Cu", "Cu", "Cu", "Cu", "Cu", "Cu", "Cu", "Cu", "Cu", "Cu", "Cu", "Cu", "Cu", "Cu", "Cu", "Cu", "Cu", "Cu", "Cu", "Cu", "Cu", "Cu", "Cu", "Cu", "Cu", "Cu", "Cu", "Cu", "Cu", "Cu", "Cu", "Cu", "Cu", "Cu", "Cu", "Cu", "Cu", "Cu", "Cu", "Cu", "Cu", "Cu", "Cu", "Cu", "Cu", "Cu", "Cu", "Cu", "Cu", "Cu", "Cu", "Cu", "Cu", "Cu", "Cu", "Cu", "Cu", "Cu", "Cu", "Cu", "Cu", "Cu", "Cu", "Cu", "Cu", "Cu", "Cu", "Cu", "Cu", "Cu", "Cu", "Cu", "Cu", "Cu", "Cu", "Cu", "Cu", "Cu", "Cu", "Cu", "Cu", "Cu", "Cu", "Cu", "Cu", "Cu", "Cu", "Cu", "Cu", "Cu", "Cu", "Cu", "Cu", "Cu", "Cu", "Cu", "Cu", "Cu"], "cell": [[10.7304, 0.0, 0.0], [0.0, 10.7304, 0.0], [0.0, 0.0, 10.7304]], "positions": [[0.001142, 0.002503, 0.005775], [0.001142, 1.820951, 1.824223], [1.819589, 0.002503, 1.824223], [1.819589, 1.820951, 0.005775], [0.001142, 0.002503, 3.577687], [0.001142, 1.789618, 5.370975], [1.788257, 0.002503, 5.370975], [1.795679, 1.797041, 3.591261], [0.001142, 0.002503, 7.164263], [0.001142, 1.820951, 8.917728], [1.819589, 0.002503, 8.917728], [1.795679, 1.797041, 7.150689], [0.001142, 3.574415, 0.005775], [0.001142, 5.367703, 1.79289], [1.795679, 3.587989, 1.800313], [1.788257, 5.367703, 0.005775], [0.001142, 3.594196, 3.597468], [0.001142, 5.367703, 5.370975], [1.792862, 3.582409, 5.370975], [1.792862, 5.367703, 3.585681], [0.001142, 3.594196, 7.144482], [0.001142, 5.367703, 8.94906], [1.795679, 3.587989, 8.941637], [1.792862, 5.367703, 7.156269], [0.001142, 7.160991, 0.005775], [0.001142, 8.914456, 1.824223], [1.795679, 7.147417, 1.800313], [1.819589, 8.914456, 0.005775], [0.001142, 7.14121, 3.597468], [0.001142, 8.945788, 5.370975], [1.792862, 7.152997, 5.370975], [1.795679, 8.938365, 3.591261], [0.001142, 7.14121, 7.144482], [0.001142, 8.914456, 8.917728], [1.795679, 7.147417, 8.941637], [1.795679, 8.938365, 7.150689], [3.573054, 0.002503, 0.005775], [3.586628, 1.797041, 1.800313], [5.366342, 0.002503, 1.79289], [5.366342, 1.789618, 0.005775], [3.592835, 0.002503, 3.597468], [3.581047, 1.794223, 5.370975], [5.366342, 0.002503, 5.370975], [5.366342, 1.794223, 3.585681], [3.592835, 0.002503, 7.144482], [3.586628, 1.797041, 8.941637], [5.366342, 0.002503, 8.94906], [5.366342, 1.794223, 7.156269], [3.592835, 3.594196, 0.005775], [3.581047, 5.367703, 1.797495], [5.366342, 3.582409, 1.797495], [5.366342, 5.367703, 0.005775], [3.5811, 3.582462, 3.585734], [3.580696, 5.367703, 5.370975], [5.366342, 3.582057, 5.370975], [5.366342, 5.367703, 3.585329], [3.5811, 3.582462, 7.156216], [3.581047, 5.367703, 8.944455], [5.366342, 3.582409, 8.944455], [5.366342, 5.367703, 7.156621], [3.592835, 7.14121, 0.005775], [3.586628, 8.938365, 1.800313], [5.366342, 7.152997, 1.797495], [5.366342, 8.945788, 0.005775], [3.5811, 7.152944, 3.585734], [3.581047, 8.941183, 5.370975], [5.366342, 7.153349, 5.370975], [5.366342, 8.941183, 3.585681], [3.5811, 7.152944, 7.156216], [3.586628, 8.938365, 8.941637], [5.366342, 7.152997, 8.944455], [5.366342, 8.941183, 7.156269], [7.159629, 0.002503, 0.005775], [7.146055, 1.797041, 1.800313], [8.913094, 0.002503, 1.824223], [8.913094, 1.820951, 0.005775], [7.139848, 0.002503, 3.597468], [7.151636, 1.794223, 5.370975], [8.944427, 0.002503, 5.370975], [8.937004, 1.797041, 3.591261], [7.139848, 0.002503, 7.144482], [7.146055, 1.797041, 8.941637], [8.913094, 0.002503, 8.917728], [8.937004, 1.797041, 7.150689], [7.139848, 3.594196, 0.005775], [7.151636, 5.367703, 1.797495], [8.937004, 3.587989, 1.800313], [8.944427, 5.367703, 0.005775], [7.151583, 3.582462, 3.585734], [7.151988, 5.367703, 5.370975], [8.939822, 3.582409, 5.370975], [8.939822, 5.367703, 3.585681], [7.151583, 3.582462, 7.156216], [7.151636, 5.367703, 8.944455], [8.937004, 3.587989, 8.941637], [8.939822, 5.367703, 7.156269], [7.139848, 7.14121, 0.005775], [7.146055, 8.938365, 1.800313], [8.937004, 7.147417, 1.800313], [8.913094, 8.914456, 0.005775], [7.151583, 7.152944, 3.585734], [7.151636, 8.941183, 5.370975], [8.939822, 7.152997, 5.370975], [8.937004, 8.938365, 3.591261], [7.151583, 7.152944, 7.156216], [7.146055, 8.938365, 8.941637], [8.937004, 7.147417, 8.941637], [8.937004, 8.938365, 7.150689]]}}, {"cell": "close-packed stack, pure, with no fault", "dft_version": "0.2.0", "k_mesh": [17, 17, 6], "energy_eV": -159149.63501118048, "stress_GPa": [[0.0188, -0.0, 0.0], [-0.0, 0.0188, -0.0], [0.0, -0.0, -0.026]], "total_site_moment_bohr_magnetons": 0.0, "start_made_by": "the ideal lattice", "start_angstrom": {"symbols": ["Cu", "Cu", "Cu", "Cu", "Cu", "Cu", "Cu", "Cu", "Cu", "Cu", "Cu", "Cu", "Cu", "Cu", "Cu", "Cu", "Cu", "Cu", "Cu", "Cu", "Cu", "Cu", "Cu", "Cu"], "cell": [[5.058642, -0.0, 0.0], [2.529321, 4.380912, 0.0], [0.0, -0.0, 12.391091]], "positions": [[0.0, 0.0, 0.0], [1.26466, 2.190456, 0.0], [2.529321, -0.0, 0.0], [3.793981, 2.190456, 0.0], [1.26466, 0.730152, 2.065182], [2.529321, 2.920608, 2.065182], [3.793981, 0.730152, 2.065182], [5.058642, 2.920608, 2.065182], [2.529321, 1.460304, 4.130364], [3.793981, 3.65076, 4.130364], [5.058642, 1.460304, 4.130364], [6.323302, 3.65076, 4.130364], [3.793981, 2.190456, 6.195546], [2.529321, -0.0, 6.195546], [1.26466, 2.190456, 6.195546], [0.0, -0.0, 6.195546], [5.058642, 2.920608, 8.260728], [3.793981, 0.730152, 8.260728], [2.529321, 2.920608, 8.260728], [1.26466, 0.730152, 8.260728], [6.323302, 3.65076, 10.32591], [5.058642, 1.460304, 10.32591], [3.793981, 3.65076, 10.32591], [2.529321, 1.460304, 10.32591]]}, "relaxed_by_dft_angstrom": {"symbols": ["Cu", "Cu", "Cu", "Cu", "Cu", "Cu", "Cu", "Cu", "Cu", "Cu", "Cu", "Cu", "Cu", "Cu", "Cu", "Cu", "Cu", "Cu", "Cu", "Cu", "Cu", "Cu", "Cu", "Cu"], "cell": [[5.058642, 0.0, 0.0], [2.529321, 4.380912, 0.0], [0.0, 0.0, 12.391091]], "positions": [[-0.0, -0.0, 0.0], [1.26466, 2.190456, 0.0], [2.529321, -0.0, 0.0], [3.793981, 2.190456, 0.0], [1.26466, 0.730152, 2.065182], [2.529321, 2.920608, 2.065182], [3.793981, 0.730152, 2.065182], [5.058642, 2.920608, 2.065182], [2.529321, 1.460304, 4.130364], [3.793981, 3.65076, 4.130364], [5.058642, 1.460304, 4.130364], [6.323302, 3.65076, 4.130364], [3.793981, 2.190456, 6.195546], [2.529321, -0.0, 6.195546], [1.26466, 2.190456, 6.195546], [-0.0, -0.0, 6.195546], [5.058642, 2.920608, 8.260728], [3.793981, 0.730152, 8.260728], [2.529321, 2.920608, 8.260728], [1.26466, 0.730152, 8.260728], [6.323302, 3.65076, 10.32591], [5.058642, 1.460304, 10.32591], [3.793981, 3.65076, 10.32591], [2.529321, 1.460304, 10.32591]]}}, {"cell": "close-packed stack, pure, with a fault", "dft_version": "0.2.0", "k_mesh": [17, 17, 6], "energy_eV": -159149.56436518327, "stress_GPa": [[0.0863, -0.001, 0.0045], [-0.001, 0.0851, -0.0026], [0.0045, -0.0026, -0.3107]], "total_site_moment_bohr_magnetons": 0.0, "start_made_by": "the ideal lattice", "start_angstrom": {"symbols": ["Cu", "Cu", "Cu", "Cu", "Cu", "Cu", "Cu", "Cu", "Cu", "Cu", "Cu", "Cu", "Cu", "Cu", "Cu", "Cu", "Cu", "Cu", "Cu", "Cu", "Cu", "Cu", "Cu", "Cu"], "cell": [[5.058642, -0.0, 0.0], [2.529321, 4.380912, 0.0], [-1.26466, 0.730152, 12.391091]], "positions": [[0.0, 0.0, 0.0], [1.26466, 2.190456, 0.0], [2.529321, -0.0, 0.0], [3.793981, 2.190456, 0.0], [1.26466, 0.730152, 2.065182], [2.529321, 2.920608, 2.065182], [3.793981, 0.730152, 2.065182], [5.058642, 2.920608, 2.065182], [2.529321, 1.460304, 4.130364], [3.793981, 3.65076, 4.130364], [5.058642, 1.460304, 4.130364], [6.323302, 3.65076, 4.130364], [3.793981, 2.190456, 6.195546], [5.058642, 4.380912, 6.195546], [1.26466, 2.190456, 6.195546], [2.529321, 4.380912, 6.195546], [5.058642, 2.920608, 8.260728], [3.793981, 0.730152, 8.260728], [2.529321, 2.920608, 8.260728], [1.26466, 0.730152, 8.260728], [1.26466, 3.65076, 10.32591], [0.0, 1.460304, 10.32591], [3.793981, 3.65076, 10.32591], [2.529321, 1.460304, 10.32591]]}, "relaxed_by_dft_angstrom": {"symbols": ["Cu", "Cu", "Cu", "Cu", "Cu", "Cu", "Cu", "Cu", "Cu", "Cu", "Cu", "Cu", "Cu", "Cu", "Cu", "Cu", "Cu", "Cu", "Cu", "Cu", "Cu", "Cu", "Cu", "Cu"], "cell": [[5.058642, 0.0, 0.0], [2.529321, 4.380912, 0.0], [-1.26466, 0.730152, 12.391091]], "positions": [[2.9e-05, -1.7e-05, 0.003569], [1.264689, 2.190439, 0.003569], [2.52935, -1.7e-05, 0.003569], [3.79401, 2.190439, 0.003569], [1.264682, 0.730139, 2.069665], [2.529342, 2.920595, 2.069665], [3.794003, 0.730139, 2.069665], [5.058663, 2.920595, 2.069665], [2.52933, 1.460299, 4.131481], [3.793991, 3.650755, 4.131481], [5.058651, 1.460299, 4.131481], [6.323312, 3.650755, 4.131481], [3.793972, 2.190461, 6.194429], [5.058632, 4.380917, 6.194429], [1.264651, 2.190461, 6.194429], [2.529311, 4.380917, 6.194429], [5.05862, 2.920621, 8.256245], [3.79396, 0.730165, 8.256245], [2.529299, 2.920621, 8.256245], [1.264639, 0.730165, 8.256245], [1.264631, 3.650777, 10.322341], [-2.9e-05, 1.460321, 10.322341], [3.793952, 3.650777, 10.322341], [2.529292, 1.460321, 10.322341]]}}, {"cell": "close-packed stack, one Ti, with no fault", "dft_version": "0.2.0", "k_mesh": [17, 17, 6], "energy_eV": -155022.236272734, "stress_GPa": [[-0.4106, 0.0, -0.0], [0.0, -0.4106, -0.0], [-0.0, -0.0, -0.111]], "total_site_moment_bohr_magnetons": 0.24, "start_made_by": "the ideal lattice", "start_angstrom": {"symbols": ["Ti", "Cu", "Cu", "Cu", "Cu", "Cu", "Cu", "Cu", "Cu", "Cu", "Cu", "Cu", "Cu", "Cu", "Cu", "Cu", "Cu", "Cu", "Cu", "Cu", "Cu", "Cu", "Cu", "Cu"], "cell": [[5.089755, 0.0, -0.0], [2.544877, 4.407857, -0.0], [0.0, 0.0, 12.467302]], "positions": [[0.0, 0.0, 0.0], [1.272439, 2.203928, -0.0], [2.544877, 0.0, -0.0], [3.817316, 2.203928, -0.0], [1.272439, 0.734643, 2.077884], [2.544877, 2.938571, 2.077884], [3.817316, 0.734643, 2.077884], [5.089755, 2.938571, 2.077884], [2.544877, 1.469286, 4.155767], [3.817316, 3.673214, 4.155767], [5.089755, 1.469286, 4.155767], [6.362193, 3.673214, 4.155767], [3.817316, 2.203928, 6.233651], [2.544877, 0.0, 6.233651], [1.272439, 2.203928, 6.233651], [0.0, 0.0, 6.233651], [5.089755, 2.938571, 8.311534], [3.817316, 0.734643, 8.311534], [2.544877, 2.938571, 8.311534], [1.272439, 0.734643, 8.311534], [6.362193, 3.673214, 10.389418], [5.089755, 1.469286, 10.389418], [3.817316, 3.673214, 10.389418], [2.544877, 1.469286, 10.389418]]}, "relaxed_by_dft_angstrom": {"symbols": ["Ti", "Cu", "Cu", "Cu", "Cu", "Cu", "Cu", "Cu", "Cu", "Cu", "Cu", "Cu", "Cu", "Cu", "Cu", "Cu", "Cu", "Cu", "Cu", "Cu", "Cu", "Cu", "Cu", "Cu"], "cell": [[5.089755, 0.0, 0.0], [2.544877, 4.407857, 0.0], [0.0, 0.0, 12.467302]], "positions": [[0.0, -0.0, -0.0], [1.272438, 2.203928, -0.0], [2.544878, -0.0, -0.0], [3.817316, 2.203928, -0.0], [1.28353, 0.741046, 2.125625], [2.544877, 2.925764, 2.125625], [3.806225, 0.741046, 2.125625], [5.089755, 2.938571, 2.066587], [2.544877, 1.469286, 4.201601], [3.82197, 3.670527, 4.167323], [5.089755, 1.47466, 4.167323], [6.357539, 3.670527, 4.167323], [3.817316, 2.203928, 6.233651], [2.544878, -0.0, 6.233651], [1.272438, 2.203928, 6.233651], [0.0, -0.0, 6.233651], [5.089755, 2.938571, 8.2657], [3.812662, 0.73733, 8.299979], [2.544877, 2.933197, 8.299979], [1.277093, 0.73733, 8.299979], [6.351102, 3.66681, 10.341677], [5.089755, 1.482093, 10.341677], [3.828407, 3.66681, 10.341677], [2.544877, 1.469286, 10.400715]]}}, {"cell": "close-packed stack, one Ti in layer 1 from a fault", "dft_version": "0.2.0", "k_mesh": [17, 17, 6], "energy_eV": -155022.1897690197, "stress_GPa": [[-0.377, -0.005, -0.03], [-0.005, -0.3827, 0.0173], [-0.03, 0.0173, -0.2547]], "total_site_moment_bohr_magnetons": 0.28, "start_made_by": "the ideal lattice", "start_angstrom": {"symbols": ["Ti", "Cu", "Cu", "Cu", "Cu", "Cu", "Cu", "Cu", "Cu", "Cu", "Cu", "Cu", "Cu", "Cu", "Cu", "Cu", "Cu", "Cu", "Cu", "Cu", "Cu", "Cu", "Cu", "Cu"], "cell": [[5.089755, 0.0, -0.0], [2.544877, 4.407857, -0.0], [-1.272439, 0.734643, 12.467302]], "positions": [[0.0, 0.0, 0.0], [1.272439, 2.203928, -0.0], [2.544877, 0.0, -0.0], [3.817316, 2.203928, -0.0], [1.272439, 0.734643, 2.077884], [2.544877, 2.938571, 2.077884], [3.817316, 0.734643, 2.077884], [5.089755, 2.938571, 2.077884], [2.544877, 1.469286, 4.155767], [3.817316, 3.673214, 4.155767], [5.089755, 1.469286, 4.155767], [6.362193, 3.673214, 4.155767], [3.817316, 2.203928, 6.233651], [5.089755, 4.407857, 6.233651], [1.272439, 2.203928, 6.233651], [2.544877, 4.407857, 6.233651], [5.089755, 2.938571, 8.311534], [3.817316, 0.734643, 8.311534], [2.544877, 2.938571, 8.311534], [1.272439, 0.734643, 8.311534], [1.272439, 3.673214, 10.389418], [-0.0, 1.469286, 10.389418], [3.817316, 3.673214, 10.389418], [2.544877, 1.469286, 10.389418]]}, "relaxed_by_dft_angstrom": {"symbols": ["Ti", "Cu", "Cu", "Cu", "Cu", "Cu", "Cu", "Cu", "Cu", "Cu", "Cu", "Cu", "Cu", "Cu", "Cu", "Cu", "Cu", "Cu", "Cu", "Cu", "Cu", "Cu", "Cu", "Cu"], "cell": [[5.089755, 0.0, 0.0], [2.544877, 4.407857, 0.0], [-1.272439, 0.734643, 12.467302]], "positions": [[-0.003744, 0.002161, -0.008237], [1.285221, 2.196548, -0.000257], [2.542793, 0.013736, 0.009173], [3.804378, 2.198866, 0.009173], [1.286733, 0.739318, 2.130538], [2.547976, 2.923854, 2.130538], [3.810174, 0.738766, 2.13791], [5.093259, 2.936548, 2.059346], [2.544225, 1.469662, 4.210268], [3.823912, 3.669406, 4.169115], [5.093677, 1.475799, 4.165767], [6.358513, 3.666561, 4.165767], [3.822424, 2.204385, 6.23366], [5.091913, 4.403205, 6.23366], [1.267602, 2.206721, 6.237998], [2.542133, 4.409441, 6.227014], [5.083161, 2.942378, 8.289675], [3.814724, 0.73614, 8.297678], [2.549011, 2.940727, 8.28104], [1.272639, 0.729985, 8.28104], [1.272393, 3.660262, 10.334913], [0.011194, 1.475801, 10.334913], [3.815714, 3.674139, 10.401623], [2.526542, 1.479872, 10.340704]]}}, {"cell": "close-packed stack, one Ti in layer 2 from a fault", "dft_version": "0.2.0", "k_mesh": [17, 17, 6], "energy_eV": -155022.20912808974, "stress_GPa": [[-0.462, 0.0297, 0.026], [0.0297, -0.4277, -0.015], [0.026, -0.015, -0.0042]], "total_site_moment_bohr_magnetons": 0.0, "start_made_by": "the ideal lattice", "start_angstrom": {"symbols": ["Cu", "Cu", "Cu", "Cu", "Ti", "Cu", "Cu", "Cu", "Cu", "Cu", "Cu", "Cu", "Cu", "Cu", "Cu", "Cu", "Cu", "Cu", "Cu", "Cu", "Cu", "Cu", "Cu", "Cu"], "cell": [[5.089755, 0.0, -0.0], [2.544877, 4.407857, -0.0], [-1.272439, 0.734643, 12.467302]], "positions": [[0.0, 0.0, 0.0], [1.272439, 2.203928, -0.0], [2.544877, 0.0, -0.0], [3.817316, 2.203928, -0.0], [1.272439, 0.734643, 2.077884], [2.544877, 2.938571, 2.077884], [3.817316, 0.734643, 2.077884], [5.089755, 2.938571, 2.077884], [2.544877, 1.469286, 4.155767], [3.817316, 3.673214, 4.155767], [5.089755, 1.469286, 4.155767], [6.362193, 3.673214, 4.155767], [3.817316, 2.203928, 6.233651], [5.089755, 4.407857, 6.233651], [1.272439, 2.203928, 6.233651], [2.544877, 4.407857, 6.233651], [5.089755, 2.938571, 8.311534], [3.817316, 0.734643, 8.311534], [2.544877, 2.938571, 8.311534], [1.272439, 0.734643, 8.311534], [1.272439, 3.673214, 10.389418], [-0.0, 1.469286, 10.389418], [3.817316, 3.673214, 10.389418], [2.544877, 1.469286, 10.389418]]}, "relaxed_by_dft_angstrom": {"symbols": ["Cu", "Cu", "Cu", "Cu", "Ti", "Cu", "Cu", "Cu", "Cu", "Cu", "Cu", "Cu", "Cu", "Cu", "Cu", "Cu", "Cu", "Cu", "Cu", "Cu", "Cu", "Cu", "Cu", "Cu"], "cell": [[5.089755, 0.0, 0.0], [2.544877, 4.407857, 0.0], [-1.272439, 0.734643, 12.467302]], "positions": [[-0.018238, -0.0051, -0.03862], [1.267736, 2.222273, -0.03862], [2.553057, -0.004722, -0.044632], [3.816294, 2.204518, 0.005071], [1.272566, 0.734569, 2.072097], [2.545894, 2.937984, 2.083628], [3.817267, 0.735354, 2.083756], [5.089114, 2.938258, 2.083756], [2.560613, 1.472142, 4.201205], [3.82271, 3.658158, 4.201205], [5.083889, 1.472672, 4.204662], [6.363461, 3.672482, 4.148689], [3.818183, 2.203428, 6.280408], [5.09439, 4.405181, 6.252303], [1.27594, 2.20798, 6.239277], [2.543119, 4.402798, 6.239277], [5.0949, 2.93638, 8.309], [3.821787, 0.731282, 8.309], [2.539885, 2.941454, 8.307502], [1.268192, 0.737094, 8.305082], [1.274646, 3.67194, 10.36902], [-0.003668, 1.471403, 10.37995], [3.810825, 3.670475, 10.36], [2.544003, 1.476277, 10.36]]}}, {"cell": "close-packed stack, one Ti in layer 3 from a fault", "dft_version": "0.2.0", "k_mesh": [17, 17, 6], "energy_eV": -155022.2062828305, "stress_GPa": [[-0.4338, 0.0214, 0.0156], [0.0214, -0.4091, -0.009], [0.0156, -0.009, -0.064]], "total_site_moment_bohr_magnetons": 0.0, "start_made_by": "the ideal lattice", "start_angstrom": {"symbols": ["Cu", "Cu", "Cu", "Cu", "Cu", "Cu", "Cu", "Cu", "Ti", "Cu", "Cu", "Cu", "Cu", "Cu", "Cu", "Cu", "Cu", "Cu", "Cu", "Cu", "Cu", "Cu", "Cu", "Cu"], "cell": [[5.089755, 0.0, -0.0], [2.544877, 4.407857, -0.0], [-1.272439, 0.734643, 12.467302]], "positions": [[0.0, 0.0, 0.0], [1.272439, 2.203928, -0.0], [2.544877, 0.0, -0.0], [3.817316, 2.203928, -0.0], [1.272439, 0.734643, 2.077884], [2.544877, 2.938571, 2.077884], [3.817316, 0.734643, 2.077884], [5.089755, 2.938571, 2.077884], [2.544877, 1.469286, 4.155767], [3.817316, 3.673214, 4.155767], [5.089755, 1.469286, 4.155767], [6.362193, 3.673214, 4.155767], [3.817316, 2.203928, 6.233651], [5.089755, 4.407857, 6.233651], [1.272439, 2.203928, 6.233651], [2.544877, 4.407857, 6.233651], [5.089755, 2.938571, 8.311534], [3.817316, 0.734643, 8.311534], [2.544877, 2.938571, 8.311534], [1.272439, 0.734643, 8.311534], [1.272439, 3.673214, 10.389418], [-0.0, 1.469286, 10.389418], [3.817316, 3.673214, 10.389418], [2.544877, 1.469286, 10.389418]]}, "relaxed_by_dft_angstrom": {"symbols": ["Cu", "Cu", "Cu", "Cu", "Cu", "Cu", "Cu", "Cu", "Ti", "Cu", "Cu", "Cu", "Cu", "Cu", "Cu", "Cu", "Cu", "Cu", "Cu", "Cu", "Cu", "Cu", "Cu", "Cu"], "cell": [[5.089755, 0.0, 0.0], [2.544877, 4.407857, 0.0], [-1.272439, 0.734643, 12.467302]], "positions": [[-0.000515, 0.000297, -0.046044], [1.26919, 2.205804, -0.013495], [2.54324, -0.003484, -0.003302], [3.819514, 2.207088, -0.003302], [1.256295, 0.730731, 2.036963], [2.540193, 2.954508, 2.036963], [3.824689, 0.730386, 2.033466], [5.088927, 2.939049, 2.090789], [2.544571, 1.469463, 4.156057], [3.817169, 3.673299, 4.156306], [5.089536, 1.469405, 4.156503], [6.361981, 3.673344, 4.156503], [3.833222, 2.207722, 6.277871], [5.094422, 4.392185, 6.277871], [1.265123, 2.208152, 6.281314], [2.545549, 4.407469, 6.223409], [5.089189, 2.938898, 8.355975], [3.821414, 0.732277, 8.326142], [2.548078, 2.943177, 8.314216], [1.27005, 0.729568, 8.314216], [1.277591, 3.668833, 10.38467], [0.00637, 1.467014, 10.38467], [3.812085, 3.676234, 10.39135], [2.538681, 1.472863, 10.383903]]}}], "run_times": ["r²SCAN equation of state in the DFT code (1 atoms): 16 s on 16 vCPUs (Intel Xeon).", "vibrations with the learned potential PET-OMat (108 atoms): 66 s on 16 vCPUs (Intel Xeon).", "search for sites, and vibrations, with the learned potential PET-OMat (108 atoms): 59 s on 16 vCPUs (AMD EPYC).", "r²SCAN relaxation, 3 runs (24 to 108 atoms): 39 to 1,513 s each on 16 vCPUs (AMD EPYC).", "r²SCAN relaxation, 5 runs (24 atoms): 69 to 2,502 s each on 60 vCPUs (AMD EPYC, Intel Xeon).", "search for states of lower symmetry with the learned potential PET-OMat (24 atoms): 22 s on 16 vCPUs (AMD EPYC)."]}